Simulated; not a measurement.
{"formula": "Mg4TiN4", "space_group": "P-1", "property": "dielectric response", "method": {"name": "r²SCAN perturbation theory, at 0 K", "program": "dft"}, "notes": ["The indices and the reflectance, at normal incidence, hold well below the gap and above the vibrations, and the polarisability is by Clausius and Mossotti's relation. A single permittivity is a mean over directions, and the single index and the reflectance follow from the mean electronic permittivity. The principal indices are listed lowest first, and the birefringence is their spread.", "Tensors have x along a and y in the plane of a and b, and a Born tensor is that of the atom at its site's listed position, with a row for each direction of the field. An element's sites are numbered in the structure's order.", "The listed frequencies are harmonic, at Γ and transverse, with each degenerate set given once. Stability away from Γ wasn't calculated.", "The remaining notes are on the crystal's structure and ground state.", "The gap in r²SCAN is typically 20 to 30% too narrow, by our tests."], "caution": "Some of these results are doubtful; see the notes after them.", "structure": {"cell": {"a": 5.424, "b": 5.443, "c": 8.218, "alpha": 70.68, "beta": 83.59, "gamma": 68.87}, "sites": [["Mg", "2i", 0.2267, 0.3235, 0.2957], ["Mg", "2i", 0.2366, 0.5549, 0.9259], ["Mg", "2i", 0.242, 0.9793, 0.0867], ["Mg", "2i", 0.2548, 0.7401, 0.5028], ["Ti", "2i", 0.2222, 0.1072, 0.7301], ["N", "2i", 0.0063, 0.9148, 0.696], ["N", "2i", 0.01, 0.309, 0.8792], ["N", "2i", 0.3404, 0.3196, 0.5267], ["N", "2i", 0.4929, 0.8088, 0.8915]], "relaxed_in": "r²SCAN", "starting_structure": "a calculated one from the Materials Project"}, "values": {"static_permittivity": 12.3, "electronic_permittivity": 5.37, "ionic_permittivity": 6.89, "refractive_index": 2.32, "principal_refractive_indices": [2.29, 2.297, 2.365], "birefringence": 0.075, "reflectance_below_the_gap": 0.158, "electronic_polarisability_Å3_per_formula_unit": 15.1, "static_permittivity_tensor": [[12.6, 0.4, -0.3], [0.4, 12.3, -0.3], [-0.3, -0.3, 12.0]], "electronic_permittivity_tensor": [[5.3, 0.01, -0.08], [0.01, 5.25, -0.03], [-0.08, -0.03, 5.57]], "born_charges_e": [{"site": "Mg1", "mean": 2.02, "tensor": [[1.97, -0.2, -0.01], [-0.19, 2.18, -0.03], [0.16, 0.17, 1.91]]}, {"site": "Mg2", "mean": 2.17, "tensor": [[1.84, 0.07, -0.05], [0.17, 2.53, -0.26], [0.11, -0.23, 2.13]]}, {"site": "Mg3", "mean": 1.9, "tensor": [[2.24, 0.19, -0.26], [0.11, 1.31, 0.17], [-0.11, 0.21, 2.14]]}, {"site": "Mg4", "mean": 1.95, "tensor": [[2.08, 0.02, 0.23], [0.02, 2.08, 0.16], [-0.17, -0.11, 1.7]]}, {"site": "Ti", "mean": 2.88, "tensor": [[2.61, -0.03, -0.35], [-0.08, 2.5, -0.13], [-0.27, -0.16, 3.53]]}, {"site": "N1", "mean": -2.65, "tensor": [[-3.25, -0.82, -0.24], [-0.8, -2.53, -0.25], [-0.26, -0.18, -2.15]]}, {"site": "N2", "mean": -2.74, "tensor": [[-2.17, 0.35, 0.52], [0.48, -3.13, -0.67], [0.24, -0.77, -2.92]]}, {"site": "N3", "mean": -2.82, "tensor": [[-2.64, -0.23, 0.71], [-0.21, -2.35, 0.45], [0.89, 0.58, -3.48]]}, {"site": "N4", "mean": -2.71, "tensor": [[-2.68, 0.66, -0.55], [0.5, -2.59, 0.58], [-0.59, 0.5, -2.85]]}], "infrared_active_frequencies_cm-1": [167, 223, 240, 269, 279, 301, 305, 318, 344, 357, 363, 373, 405, 408, 424, 438, 460, 491, 506, 565, 619, 663, 708, 788], "permittivity_that_each_adds": [0.26, 0.24, 0.06, 0.1, 0.05, 0.35, 0.2, 0.16, 0.43, 0.31, 0.33, 0.62, 0.42, 0.14, 0.18, 0.02, 0.6, 0.09, 0.31, 0.68, 0.49, 0.5, 0.35, 0.01], "other_optical_frequencies_cm-1": [181, 210, 224, 241, 250, 260, 270, 285, 305, 320, 326, 349, 362, 376, 395, 429, 444, 462, 473, 496, 503, 545, 581, 633, 689, 753, 779], "highest_polar_longitudinal_frequency_cm-1": 823}, "ground_state": {"method": "r²SCAN", "program": "dft", "energy_above_hull_meV_per_atom": 34, "magnetic_order": "none"}, "notes_on_the_results": {"notes": ["The k-mesh may be coarse for the vibrations. It wasn't refined further, since a small error in their forces would change the static permittivity by under 4%.", "Of the 6.89 that the ions add to the mean permittivity, 0.68 comes from the vibration at 565 cm⁻¹ (kinetic energy 79% N, 11% Ti and 10% Mg), 0.62 from that at 373 cm⁻¹ (62% Mg, 21% Ti and 17% N) and 0.60 from that at 460 cm⁻¹ (84% N and 11% Mg). The lowest vibration that adds 0.1 or more is at 167 cm⁻¹ (65% Mg and 35% N), and adds 0.26. The polar vibrations' mean frequency, weighted by what each adds and taken over inverse squares, is 364 cm⁻¹.", "The lowest optical vibration's kinetic energy is 65% Mg and 35% N, and the highest one's 95% N.", "The structure's symmetry forbids piezoelectricity."], "on_the_method": {"known_error": "In our tests against measurements, in r²SCAN, electronic permittivities over 5, in transition metals' compounds, were typically 16% too high (12 crystals), and static ones under 20 in those compounds were 13% off (10, mostly measured at room temperature)."}}, "run_times": {"this_property": ["r²SCAN DFPT Γ-point phonons, permittivity and Born charges with their ground state (18 atoms, 75 k-points, further k-points of its own for the field's response): 61 s on 16 vCPUs (AMD EPYC)."]}}